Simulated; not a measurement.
{"formula": "PbZrO3", "space_group": "Pbam", "property": "doping limits", "method": {"name": "r²SCAN supercells of the charged native defects, at one k-point, corrected for their size, and set against HSE06's band edges, with the energies of some that come near setting a limit from a larger supercell of 160 atoms", "program": "VASP 6.6.1, with our DFT code for the band edges and the permittivity, and pydefect 0.10.1 for the correction", "known_error": "Where two crystals' limits differed by 0.75 eV or more, the one with the lower value had reached the higher measured carrier density in 26 of 26 p-type pairs, mostly against three oxides, and 36 of 47 n-type ones, and in wide gaps the limits can be too hopeful by 0.7 eV or more."}, "notes": ["The limits are from vacancies of Pb, Zr and O; interstitial Pb, Zr and O; the antisites O on Zr, O on Pb, Zr on O, Zr on Pb, Pb on O and Pb on Zr. Of the sites of O, only three were calculated. Net charges are in brackets, with any spin. With its electrons paired, each is taken at its usual charges, or, if it has none, at growing charges of both signs, up to one that is too great for it, and beyond 4 only as far as its ions' full charges lead. Unpaired electrons are tried where one of those states has a level for them. A listed state needn't be the defect's stable one anywhere in the gap, and at a high charge may include carriers that the host traps beside it. The supercell has 80 atoms, and its images lie 10.1 Å apart. There, at one mean-value k-point, away from Γ, VASP relaxed 191 defect structures with PBEsol, and then, with r²SCAN, each defect's best at each charge that it held. A relaxation stops, often at its first step in the second functional, once it is predicted to gain under 4 meV more in the first or 8 meV in the second, and that gain is counted. One that runs out of steps may have up to 50 meV left. The size correction (after Kumagai and Oba) uses a static permittivity of 45 to 153 by axis.", "A limit is the Fermi level at which the first of these native defects costs nothing, and says nothing of whether a dopant dissolves or is shallow.", "The remaining notes are on the crystal's structure and ground state.", "The gap in r²SCAN is typically 20 to 30% too narrow, by our tests.", "With spin–orbit coupling a gap in r²SCAN is usually too narrow, so it needn't be nearer the real one than the gap without."], "caution": "The crystal's structure or ground state is in some doubt; see the notes after the results.", "values": {"host_band_gap_eV": 3.86, "p_type_limit_above_valence_band_eV": 0.75, "n_type_limit_below_conduction_band_eV": null, "growth_for_these_limits": "the best for each doping"}, "structure": {"cell": {"a": 5.917, "b": 11.825, "c": 8.221}, "sites": [["Pb", "4g", 0.2027, 0.1302, 0], ["Pb", "4h", 0.1936, 0.1243, 0.5], ["Zr", "8i", 0.2397, 0.3762, 0.2504], ["O", "4e", 0, 0, 0.2964], ["O", "4f", 0, 0.5, 0.269], ["O", "4g", 0.1987, 0.9031, 0], ["O", "4h", 0.2233, 0.8444, 0.5], ["O", "8i", 0.0328, 0.2383, 0.2205]], "relaxed_in": "r²SCAN", "starting_structure": "a measured one from the Crystallography Open Database"}, "ground_state": {"method": "r²SCAN", "program": "our DFT code", "energy_above_hull_meV_per_atom": 34, "magnetic_order": "none"}, "notes_on_the_results": {"notes": ["Aligned by the mean electrostatic potential, HSE06's valence-band top lies 0.44 eV below r²SCAN's, and its conduction-band bottom 0.14 eV above r²SCAN's, whose gap is 3.27 eV with the supercell's settings. These values leave out spin–orbit coupling, which narrows the ground state's gap by 0.29 eV. HSE06 can make a gap this wide too narrow, and both limits too hopeful. In our tests the limits were up to 0.7 eV too hopeful in main-group oxides and nitrides, and the gaps fell shortest in salts, while those of titanates and a tantalate were about right. The chemical potentials are bounded by the crystal's competing phases, calculated in our DFT code with r²SCAN at 0 K, and by O₂ at 1000 K and 1 bar, with free energies from CODATA and the NIST-JANAF tables. Any lower form of its own formula is ignored. These energies put the crystal 34 meV per atom above its competing phases of other formulas, so it is taken as level with them, which narrows the chemical potentials' range or fixes them.", "With r²SCAN, VASP also relaxed the defects that come within 0.2 eV of setting the p-type limit in a larger supercell, of 160 atoms whose images lie 14.4 Å apart, and corrected them likewise. That changed their energies by −0.01 eV for the O vacancy (2+). The results include those changes, while the structures and the other defects' energies are the first cell's. The first cell alone gave a p-type limit of 0.74 eV. In our tests, doubling the cell once more moved such defects' pinning levels by 0.03 eV on average, either way, and by 0.16 at most.", "p-type limit: 0.75 eV, counted from the valence-band top into the gap. With the Fermi level there, the O vacancy (2+) costs nothing. This is with chemical potentials, counted from the elements at 0 K, of −1.40 eV for Pb, −9.03 eV for Zr and −1.10 eV for O, in equilibrium with O₂ gas at 1000 K and 1 bar, solid PbO from the Materials Project and solid ZrO₂ from the Materials Project.", "In that growth, with the Fermi level at the valence-band top, the formation energies, in the order in which the donors would pin it, are −1.50 eV for the O vacancy (2+), −1.06 eV for Zr on Pb (2+), −2.33 eV for Zr on O (6+), −1.43 eV for interstitial Zr (5+, spin 1/2), −1.10 eV for interstitial Pb (4+), −1.10 eV for Pb on O (4+), −0.99 eV for interstitial Zr (4+), −0.98 eV for Pb on O (5+, spin 1/2), 0.36 eV for interstitial Pb (3+, spin 1/2), 1.04 eV for Zr on O (5+, spin 1/2), 1.77 eV for Pb on O (3+, spin 1/2), 3.11 eV for O on Zr (5+, spin 1/2), 1.90 eV for interstitial Zr (3+, spin 1/2), 1.47 eV for interstitial Pb (2+), 3.65 eV for Zr on O (4+), 3.86 eV for O on Zr (4+), 1.40 eV for the O vacancy (+, spin 1/2), 4.51 eV for O on Zr (3+, spin 1/2), 3.20 eV for O on Pb (2+), 6.39 eV for Zr on O (3+, spin 1/2), 4.38 eV for Pb on O (2+), 2.58 eV for Zr on Pb (+, spin 1/2), 5.63 eV for O on Zr (2+), 3.87 eV for O on Pb (+, spin 1/2), 4.50 eV for interstitial Pb (+, spin 1/2), 9.10 eV for Zr on O (2+), 6.22 eV for O on Zr (+, spin 1/2), 7.21 eV for Pb on O (+, spin 1/2) and 12.61 eV for Zr on O (+, spin 1/2). Where a defect costs more at a greater charge, by these energies it never takes that charge with the Fermi level in the gap. For a lower form of Zr on O (4+) and a lower form of Zr on O (5+, spin 1/2) there is only a rough estimate from PBEsol, by which each would pin the Fermi level later. Around the O vacancy (2+), its 2 nearest Zr (at first 2.16 Å away) move about 0.15 Å outwards, and its 2 nearest Pb (at first 2.50 Å away) move about 0.25 Å outwards.", "n-type limit: not settled, since the whole cell rearranged around one form of interstitial O (2−), one form of O on Zr (6−) and O on Pb (4−), which might pin first. The structures that did settle put it at 1.24 eV or more, counted from the conduction-band bottom into the gap. With the Fermi level at that value, the Pb vacancy (2−) costs nothing. This is with chemical potentials, counted from the elements at 0 K, of 0.00 eV for Pb, −6.23 eV for Zr and −2.50 eV for O, in equilibrium with elemental Pb, solid PbO from the Materials Project and solid ZrO₂ from the Materials Project.", "In that growth, with the Fermi level at the conduction-band bottom, the formation energies, in the order in which the acceptors would pin it, are −2.47 eV for the Pb vacancy (2−), −4.41 eV for the Zr vacancy (4−), −1.81 eV for interstitial O (2−), −1.37 eV for Pb on Zr (2−), −3.17 eV for O on Zr (5−, spin 1/2), −1.43 eV for O on Pb (3−, spin 1/2), −1.29 eV for Pb on Zr (3−, spin 1/2), −2.34 eV for O on Zr (6−), −1.17 eV for the Zr vacancy (3−, spin 1/2), −2.46 eV for O on Zr (7−, spin 1/2), −0.87 eV for O on Zr (4−), 0.82 eV for O on Pb (2−), 2.14 eV for O on Zr (3−, spin 1/2), 0.74 eV for Pb on Zr (−, spin 1/2), 4.90 eV for Pb on O (5−, spin 1/2), 0.99 eV for interstitial O (−, spin 1/2), 4.98 eV for Pb on O (4−), 5.72 eV for Pb on O (3−, spin 1/2), 9.85 eV for Zr on O (5−, spin 1/2), 5.39 eV for O on Zr (2−), 10.79 eV for Zr on O (4−), 5.65 eV for Pb on O (2−), 11.03 eV for Zr on O (3−, spin 1/2), 4.58 eV for O on Pb (−, spin 1/2), 10.95 eV for Zr on O (2−), 6.70 eV for Pb on O (−, spin 1/2) and 8.27 eV for O on Zr (−, spin 1/2). Where a defect costs more at a greater charge, by these energies it never takes that charge with the Fermi level in the gap. For a lower form of Zr on O (2−), a lower form of Zr on O (4−), Zr on O (−) and a lower form of Zr on O (3−, spin 1/2) there is only a rough estimate from PBEsol, by which each would pin the Fermi level later. Around the Pb vacancy (2−), its 8 nearest O (at first 2.49 to 3.01 Å away) move about 0.15 Å outwards.", "O on Pb (4+) and O on Pb (3+) are left out, since each doesn't hold that charge here, and takes electrons from the valence band or from distant atoms. Whether a defect holds a charge was tested only in PBEsol or r²SCAN, so a state that is left out might be held with the Fermi level between r²SCAN's band edge and HSE06's. A hole or an electron in a wide orbital that is made of a band's own states is taken to move with that band's edge from r²SCAN to HSE06. The formation energies above include that change, which is 0.44 eV for Pb on O (5+, spin 1/2) and 0.44 eV for O on Pb (−, spin 1/2).", "The remaining notes are on the crystal's structure and ground state.", "The ground state's band edges weren't searched for again with spin–orbit coupling, so its gap with that may be too wide."]}, "run_times": {"this_property": ["Our DFT code, r²SCAN single point (40 atoms, 16 k-points): 17 s on 4 vCPUs (AMD EPYC).", "Our DFT code, HSE06 single point with band energies (40 atoms, 18 k-points, bands at 5 k-points): 3.3 min on 32 vCPUs (AMD EPYC).", "Our DFT code, r²SCAN single point with band energies (40 atoms, 32 k-points, bands at 4 k-points): 9 s on 16 vCPUs (AMD EPYC).", "Our DFT code, r²SCAN DFPT Γ-point phonons, permittivity and Born charges with their ground state (40 atoms, 16 k-points, further k-points of its own for the field's response): 2.6 min on 16 vCPUs (AMD EPYC).", "Our DFT code, r²SCAN DFPT Γ-point phonons with their ground state (40 atoms, 72 k-points): 5.9 min on 16 vCPUs (AMD EPYC).", "pydefect, finite-size charge corrections, 248 runs: 2 to 4 s each on 4 vCPUs, summing to 11 min.", "Its runs, timed or not, include those on the perfect crystal, and any on an element, but not those behind its hull of competing phases."]}}